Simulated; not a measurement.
{"material": "amorphous Y₇₂Al₁₅Hf₁₃ oxide", "nominal_atomic_percent": {"Al": 5.85, "Hf": 5.07, "O": 61.01, "Y": 28.07}, "how_its_cells_were_made": "The learned potential PET-MAD-S 1.6 cooled 6 melts of about 100 atoms (starting temperature 3600 to 4200 K) at 78 to 270 K/ps, with its pressure corrected to DFT's, to 45% of their starting temperature, and then to 300 K in a few ps. VASP, in r²SCAN+rVV10 without spin, then relaxed each glass's atoms and volume at 0 K. Springs kept the hot anions from pairing. So fast a quench leaves more disorder than a real glass has, and the composition may really crystallise or unmix.", "cell": "Number 3 of 6. One cell's values scatter about the glass's.", "atoms_in_the_cell": {"Al": 6, "Hf": 5, "O": 61, "Y": 28}, "structure": {"method": "A learned potential's quench, last relaxed in r²SCAN+rVV10 by our DFT code.", "cubic_cell_side_angstrom": 11.072, "positions_angstrom": {"Al": [[2.07, 6.8, 5.55], [4.57, 10.7, 6.51], [9.91, 7.57, 7.04], [7.69, 3.72, 4.69], [5.62, 2.8, 2.06], [10.51, 4.61, 10.47]], "Hf": [[1.62, 1.69, 4.9], [6.54, 0.27, 8.59], [8.38, 1.5, 10.94], [2.94, 8.3, 1.28], [9.55, 10.0, 9.06]], "O": [[6.65, 7.54, 5.42], [5.37, 1.15, 7.15], [6.92, 2.83, 0.67], [3.4, 9.75, 7.46], [7.24, 2.79, 3.22], [5.73, 7.14, 8.67], [10.33, 4.95, 1.1], [2.83, 6.27, 9.33], [3.3, 0.71, 5.57], [6.66, 8.64, 2.57], [9.76, 7.69, 2.85], [1.31, 5.9, 4.19], [10.13, 0.49, 10.44], [1.51, 8.46, 5.37], [7.2, 5.04, 8.24], [10.98, 2.52, 4.13], [1.52, 1.32, 0.22], [7.23, 5.4, 11.05], [2.04, 1.22, 3.06], [8.33, 11.02, 7.56], [8.47, 2.89, 6.03], [1.94, 4.33, 2.09], [3.83, 6.56, 5.28], [7.22, 2.09, 9.24], [9.56, 3.21, 9.89], [2.16, 9.18, 10.57], [9.56, 2.33, 1.42], [1.68, 6.74, 0.63], [9.54, 8.4, 5.52], [7.32, 8.19, 0.07], [9.14, 4.66, 4.04], [4.02, 3.45, 10.15], [7.72, 0.15, 1.45], [10.91, 0.09, 8.05], [10.99, 3.01, 7.21], [10.26, 8.89, 10.69], [4.03, 9.68, 2.35], [1.24, 8.8, 2.29], [8.61, 8.36, 8.02], [4.83, 4.41, 1.6], [7.81, 10.65, 10.06], [3.91, 6.85, 2.42], [7.14, 5.85, 2.82], [9.59, 5.9, 6.49], [4.61, 2.71, 3.66], [4.48, 4.26, 7.52], [5.9, 9.74, 7.52], [10.06, 5.93, 9.4], [8.73, 10.95, 4.82], [2.4, 1.91, 8.53], [0.09, 8.45, 7.97], [5.31, 10.21, 4.94], [4.66, 8.25, 0.18], [0.46, 0.09, 5.4], [1.1, 4.08, 10.15], [2.45, 3.47, 5.42], [6.23, 4.4, 5.35], [4.91, 1.2, 1.43], [5.01, 10.82, 9.92], [1.38, 5.82, 6.85], [10.25, 10.61, 2.32]], "Y": [[7.76, 6.9, 9.47], [0.04, 4.49, 5.42], [0.41, 6.4, 2.29], [1.39, 9.95, 6.98], [3.51, 1.38, 10.32], [3.54, 4.81, 3.53], [0.92, 7.3, 9.67], [0.4, 1.93, 9.27], [2.98, 4.95, 0.23], [8.4, 6.72, 4.33], [0.58, 10.38, 0.65], [2.44, 4.32, 8.13], [0.66, 2.62, 1.89], [5.02, 8.22, 4.02], [5.62, 5.99, 6.81], [10.95, 9.37, 4.04], [5.81, 10.13, 0.87], [4.1, 0.51, 3.39], [7.54, 9.51, 6.04], [8.78, 1.09, 3.07], [9.03, 4.13, 7.83], [8.28, 4.33, 1.73], [4.68, 2.81, 5.97], [8.7, 9.06, 1.44], [4.33, 8.63, 9.12], [9.73, 1.12, 6.33], [6.13, 3.91, 9.83], [6.02, 6.73, 1.26]]}}, "density": {"method": "The volume that VASP's r²SCAN+rVV10 gave after the learned potential's quench.", "known_error": "It was 4% from the measured density (root mean square) in 45 oxide glasses and dense films.", "g_per_cm3": 5.53}, "thermal_conductivity": {"method": "Calculated by the harmonic theory of Allen and Feldman, in r²SCAN+rVV10 without spin, by our plane-wave PAW DFT code. That relaxed the cell's atoms again at its volume, to 0.003 eV/Å, and found its force constants by perturbation theory, at 500 eV and Γ. They were interpolated to 4×4×4 wavevectors, with the long-ranged forces of the Born charges. A mode's diffusivity sums its couplings to the others by the heat flux, and we gave that sum's delta function a Gaussian's standard deviation of 1.1 meV, which is four spacings of the lower half of the modes. The modes have Bose–Einstein statistics, and the structure is frozen at every temperature. Anharmonicity, the long free paths of sound waves, any electrons' heat and a film's interfaces are left out.", "known_error": "It usually reads low, and it failed its check on films. For about 55 bulk oxide glasses at room temperature, it gave a median 0.8 of the measured value, and 0.65 to 1.1 for eight in ten. About a quarter of those were measured as diffusivities, which we multiplied by our own heat capacities. For 19 oxide and nitride films the median was 0.8 too, but that range was 0.5 to 1.6, and it predicted the changes between one laboratory's films no better than assuming none. In–Zn and In–Ga–Zn oxides read 0.45 to 0.75, and no oxide of Hf or Zr could be checked. Other temperatures are nearly unchecked, and the cold values can be much lower still, as Si₃N₄'s was at 100 K.", "at_300_k_w_per_m_k": 0.885, "along_x_y_and_z_at_300_k_w_per_m_k": [0.897, 0.86, 0.897], "by_temperature_w_per_m_k": {"100 K": 0.456, "150 K": 0.63, "200 K": 0.748, "250 K": 0.829, "300 K": 0.885, "400 K": 0.951, "500 K": 0.987, "600 K": 1.01}}, "dielectric_response": {"method": "Perturbation theory in r²SCAN+rVV10 by our DFT code, on a shifted 2×2×2 mesh, with the ions' part from the harmonic modes at Γ. One soft mode can dominate that part in a cell.", "known_error": "These weren't themselves checked against measurements. In 356 oxide cells both constants were a median 2% above those of a method in VASP, whose static constant erred by about 25% against measured oxides. That one was 1.6 to 1.8 times too high for five of nine films with much La or Zr, and only 0.4 to 0.6 of the four highest measured constants, those of Nb₂O₅, SrTa₂O₆, LaLuO₃ and a bismuth borate.", "electronic_dielectric_constant": 3.83, "static_dielectric_constant": 17.2, "mean_born_charges_e": {"Al": 2.78, "Hf": 4.67, "O": -2.35, "Y": 3.69}}, "notes_on_the_results": {"remarks": ["1 of the 6 melts showed Bragg peaks at first, and ended amorphous only when cooled again, faster."]}, "run_times": ["r²SCAN+rVV10 relaxation, perturbation theory with a field and Allen–Feldman sums in our DFT code (100 atoms): 637 s on 16 vCPUs (AMD EPYC)."]}